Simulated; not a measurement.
{"formula": "Cu4ZrTe4", "space_group": "I-42m", "property": "lattice thermal conductivity", "of": {"temperature_K": 600}, "method": {"name": "the phonons' Boltzmann equation with three-phonon, four-phonon and isotope scattering, and wave-like tunnelling between branches, on forces from r²SCAN+rVV10", "program": "The DFT code, phono3py 4.13 and FourPhonon 1.3, with our own scripts for the force constants", "known_error": "In our test of r²SCAN near 300 K on 7 crystals with such strongly damped phonons, it was typically a factor of 1.4 from the measured value, and mostly too low."}, "notes": ["The crystal is taken as perfectly ordered, and any mixing of its elements on one kind of site, as in a solid solution, would usually lower the conductivity, and greatly if their masses differ widely.", "The conductivity is a mean over directions, for the perfect lattice as it is at 0 K, whether or not that survives to this temperature.", "The force constants were fitted to the forces in 132 randomly displaced supercells, with Born charges found by perturbation theory with r²SCAN.", "The strongest bonds set the cubic forces' share, which says little of a loosely held atom.", "The carriers' medians are weighted by the heat that each mode carries, and that of the free path needn't be the product of the other two. These medians follow whichever modes still carry the heat, so more scattering can raise them.", "Branches are counted from the lowest at each wavevector.", "The phonons' mesh has 1,210 wavevectors, and a listed mode's share of the heat is that of all its equivalent wavevectors together. The modes nearest Γ also stand for the longer waves that the mesh misses, so their shares, and those of the lowest frequencies, depend on the mesh. The four-phonon rates are sampled at random, so the lifetime and share of a mode that is scattered mostly that way can be far off.", "Tunnelling between branches is in the conductivity, and is left out of the shares of the heat and of the medians.", "An element's sites are numbered in the order in which the structure lists them.", "Wavevectors q are in the reciprocal axes of the conventional cell.", "The values leave out spin–orbit coupling.", "The remaining notes are on the crystal's structure and ground state.", "r²SCAN+rVV10 puts Cu's and Ag's filled d levels too high, so such a compound's gap is typically 0.6 to 1.1 eV too narrow, and can close."], "caution": "Some of these results are doubtful; see the notes after them.", "values": {"conductivity_W_per_m_K": 1.7, "conductivity_by_axis_W_per_m_K": {"a": 1.8, "b": 1.8, "c": 1.4}, "isotopically_pure_conductivity_W_per_m_K": 1.7, "conductivity_in_100_nm_grains_W_per_m_K": 1.2, "conductivity_by_axis_within_one_100_nm_grain_W_per_m_K": {"a": 1.2, "b": 1.2, "c": 1.0}, "frequency_below_which_heat_is_carried_in_100_nm_grains_cm-1": {"50%": 40, "90%": 73}, "percent_of_heat_by_the_lowest_three_branches_in_100_nm_grains": 80, "lattice_thermal_diffusivity_mm2_per_s": 0.98, "isochoric_heat_capacity_MJ_per_m3_K": 1.68, "heat_carriers": {"median_free_path_nm": 30, "median_speed_km_per_s": 1.9, "median_lifetime_ps": 13, "percent_of_heat_capacity_that_carries_half_the_heat": 0.67}, "frequency_below_which_heat_is_carried_cm-1": {"50%": 32, "90%": 66}, "percent_of_heat_by_frequency_cm-1": {"0 to 20": 26, "20 to 30": 22, "30 to 40": 16, "40 to 50": 16, "50 to 60": 9, "60 to 70": 4, "70 to 80": 3, "80 to 90": 2, "over 90": 3}, "percent_of_heat_by_branch": {"1": 30, "2": 31, "3": 24, "4": 3, "5": 2, "6": 3, "7 to 27": 6}, "modes_that_carry_the_most_heat": [{"branch": 3, "at": "q = (1/11, 0, 0)", "equivalent_wavevectors": 4, "frequency_cm-1": 18, "speed_km_per_s": 3.6, "lifetime_ps": 61, "percent_of_heat": 5.7}, {"branch": 2, "at": "q = (1/11, 0, 0)", "equivalent_wavevectors": 4, "frequency_cm-1": 12, "speed_km_per_s": 2.4, "lifetime_ps": 89, "percent_of_heat": 3.8}, {"branch": 1, "at": "q = (1/11, 0, 1/5)", "equivalent_wavevectors": 8, "frequency_cm-1": 14, "speed_km_per_s": 1.8, "lifetime_ps": 69, "percent_of_heat": 3.0}, {"branch": 2, "at": "q = (1/11, 0, 1/5)", "equivalent_wavevectors": 8, "frequency_cm-1": 17, "speed_km_per_s": 2.3, "lifetime_ps": 38, "percent_of_heat": 2.6}, {"branch": 1, "at": "q = (1/11, 0, 0)", "equivalent_wavevectors": 4, "frequency_cm-1": 11, "speed_km_per_s": 2.2, "lifetime_ps": 72, "percent_of_heat": 2.5}, {"branch": 3, "at": "q = (1/11, 0, 1/5)", "equivalent_wavevectors": 8, "frequency_cm-1": 29, "speed_km_per_s": 3.7, "lifetime_ps": 13, "percent_of_heat": 2.4}, {"branch": 3, "at": "q = (1/11, 1/11, 0)", "equivalent_wavevectors": 4, "frequency_cm-1": 28, "speed_km_per_s": 3.8, "lifetime_ps": 22, "percent_of_heat": 2.0}, {"branch": 1, "at": "q = (2/11, 1/11, 1/5)", "equivalent_wavevectors": 16, "frequency_cm-1": 24, "speed_km_per_s": 1.8, "lifetime_ps": 30, "percent_of_heat": 1.9}], "heat_capacity_weighted_anharmonic_linewidth_percent_of_frequency": 6.8, "that_linewidth_without_four_phonon_scattering_percent": 2.7, "cubic_forces_at_classical_thermal_displacements_percent_of_harmonic": 27, "four_phonon_percent_of_heat_carrying_phonons_scattering": 17, "tunnelling_percent_of_conductivity": 8}, "structure": {"cell": {"a": 5.987, "c": 12.25}, "sites": [["Cu", "4c", 0, 0.5, 0], ["Cu", "4e", 0, 0, 0.2343], ["Zr", "2a", 0, 0, 0], ["Te", "8i", 0.2355, 0.2355, 0.3716]], "relaxed_in": "r²SCAN+rVV10", "starting_structure": "a calculated one from the Alexandria database"}, "ground_state": {"method": "r²SCAN+rVV10", "program": "dft", "energy_above_hull_meV_per_atom": 58, "magnetic_order": "none"}, "notes_on_the_results": {"notes": ["The conductivity would be 21% higher without four-phonon scattering, and unchanged in the relaxation-time approximation.", "Our own correction for the longest sound waves, which phono3py's mesh samples poorly, gives 12% of the conductivity.", "The grains' walls are taken to scatter every phonon. The conductivity in grains includes 0.13 W/(m K) of tunnelling, which was calculated again with the walls' scattering added to the modes' widths. The values by axis within one grain include tunnelling.", "Tunnelling isn't calculated again for the mean values without four-phonon scattering and with one isotope of each element, but is held at 0.13 W/(m K).", "By the fitted force constants, the lowest optical mode at Γ is 62 cm⁻¹, with 64% of its kinetic energy on Te and 36% on Cu (19% on Cu2 and 17% on Cu1); and the lowest mode of the waves that double the cell, at q = (1/2, 1/2, 0), is 38 cm⁻¹, with 66% of its kinetic energy on Te and 34% on Cu (18% on Cu1 and 16% on Cu2). Under 40 cm⁻¹ the fit can be off by tens of cm⁻¹, and can hide a weak instability. A mode can be low because its atoms are heavy, so these shares needn't show which atom is held most loosely.", "At 600 K its phonons are strongly damped. Heat then also shifts their frequencies, which is left out, and can change the value by a third or more.", "A separate calculation of its harmonic spectrum, by frozen waves, found no imaginary mode at its own wavevectors."]}, "run_times": {"this_property": ["Drawing of randomly displaced supercells: 2 s on 4 vCPUs (AMD EPYC).", "r²SCAN+rVV10 single point, 132 runs: from 8 s (27 atoms, 12 k-points) to 27 s (45 atoms, 16 k-points) on 16 vCPUs (AMD EPYC), summing to 33 min.", "r²SCAN+rVV10 single point, 4 runs (27 atoms, 9 k-points): 22 to 23 s each on 4 vCPUs (AMD EPYC), summing to 90 s.", "r²SCAN DFPT permittivity and Born charges with their ground state (9 atoms, 75 k-points, further k-points of its own for the field's response): 49 s on 4 vCPUs (Intel Xeon 6975P-C).", "phono3py and FourPhonon, phonon Boltzmann transport with three-phonon scattering and randomly sampled four-phonon processes, after a fit of force constants to given forces (9 atoms, 1,210 three-phonon q-points): 4.2 min on 16 vCPUs (AMD EPYC).", "Together these used 10 vCPU-hours."]}}